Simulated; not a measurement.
{"formula": "Sr5In2Bi", "space_group": "I4/mcm", "property": "magnetic moments under pressure", "method": {"name": "r²SCAN, from cells of slightly less and more volume with the shape and atoms relaxed, at 0 K", "program": "dft", "known_error": "In our tests of r²SCAN on three strongly magnetic metals, the net moment's fall with pressure was within 12% of the measured one in two of them, but three times too small in YFe₂, and in 29 crystals whose d ln m/d ln V was 1 or more, another meta-GGA found no magnetic order in half, and typically differed by a factor of two in the rest."}, "notes": ["The values leave out spin–orbit coupling."], "caution": "The crystal's structure or ground state is in some doubt; see the notes after the results.", "values": {"log_moment_slope_with_log_volume": 0.05, "hydrostatic_bulk_modulus_GPa": 24.4}, "structure": {"cell": {"a": 8.888, "c": 15.68}, "sites": [["Sr", "4c", 0, 0, 0], ["Sr", "16l", 0.1735, 0.6735, 0.1422], ["In", "8h", 0.3834, 0.8834, 0], ["Bi", "4a", 0, 0, 0.25]], "relaxed_in": "r²SCAN", "starting_structure": "a calculated one from the Alexandria database"}, "ground_state": {"method": "r²SCAN", "program": "dft", "energy_above_hull_meV_per_atom": 18, "magnetic_order": "ferromagnetic", "kind_of_order_is_decided_in_this_method": false}, "notes_on_the_results": {"notes": ["With 2% less and more volume (steps of 0.02 in ln V), and the shape and atoms relaxed, in the same magnetic order, the pressure changes by +0.51 and −0.47 GPa, which is a bulk modulus of 24.4 GPa. Each 1% of volume changes a by 0.23% and c by 0.54%.", "The integral of the spin density's size, which is 0.29 μB per atom, changes by −0.20% when squeezed and by 0.00% when stretched, so d ln m/d ln V is 0.05. The net moment changes by −0.003 and −0.002 μB per formula unit.", "The remaining notes are on the crystal's structure and ground state.", "The magnetic order is undecided, since the lowest states are too close to rank with confidence. DFT often gives a metal weak moments that the real one lacks, so this one's may not be real."]}, "run_times": {"this_property": ["r²SCAN relaxation in a fixed cell, 5 runs (16 atoms, 144 k-points, spin-polarised): from 23 s (3 steps) to 1.7 min (4 steps) on 16 vCPUs, summing to 6.0 min."]}}